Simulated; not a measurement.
{"formula": "Ba2Au4In2Al", "space_group": "I4/mmm", "property": "orbital make-up of the electronic states", "method": {"name": "r²SCAN, with Löwdin's projections of the states", "program": "our DFT code", "known_error": "In our tests on 61 crystals, our DFT code and VASP agreed within 0.05 eV on a centre and 1 point on a share nine times in ten, but another choice of orbitals often changes a share by 10 to 60% of itself, and typically moves a centre by 0.1 eV, or by 0.3 for an early metal's d and 0.7 for a metal's p."}, "notes": ["Our DFT code projects the states on free atoms' orbitals, made orthogonal by Löwdin's method, and our own script averages over energy, so counts and shares are approximate.", "A shell's centre is the mean energy of the middle 80% of its filled states, over all its element's atoms, and its marks are the means around their 10% and 90% points. Its count includes its share of the bonds, so a formally empty shell has one too.", "Energies are from the Fermi level, and states are counted down to −12 eV, or −17 for Ba 5p, In 5s, In 5p and Al 3p. A shell may have gaps between its marks, so its centre is a mean and needn't be a level. Weight in a distant band can pull a mark far out, and the centre too.", "Densities of states are of both spins, and are converged to about 5%, except beside narrow peaks and in dips. Those at the Fermi level are averaged over about 0.1 eV, so beside a steep edge they take in its tail.", "The rest of the states lies in shells that aren't named, such as most elements' outer s, or in no orbital, as between the atoms. Most metals' empty p shells aren't projected on, so their neighbours' counts and shares take in part of that weight.", "The empty d shell of Ba is projected on for the shares, and not for the counts.", "The d shell of Ba is wide enough to take in part of the neighbours' states, so its weight at the Fermi level can be too high.", "These states are calculated without spin–orbit coupling, which would split Au 5d, Ba 5p and In 5p."], "structure": {"cell": {"a": 7.185, "c": 9.06}, "sites": [["Ba", "4d", 0, 0.5, 0.25], ["Au", "8h", 0.2536, 0.2536, 0], ["In", "4e", 0, 0, 0.3309], ["Al", "2a", 0, 0, 0]], "relaxed_in": "r²SCAN", "starting_structure": "a calculated one from the Alexandria database"}, "values": {"filled_shells": {"Ba 5p": {"electrons_per_atom": 6.0, "centre_eV": -13.94, "lower_mark_eV": -14.1, "upper_mark_eV": -13.4}, "Au 5d": {"electrons_per_atom": 9.7, "centre_eV": -4.7, "lower_mark_eV": -5.4, "upper_mark_eV": -3.9}, "In 5s": {"electrons_per_atom": 1.5, "centre_eV": -5.28, "lower_mark_eV": -8.2, "upper_mark_eV": -1.6}, "In 5p": {"electrons_per_atom": 2.3, "centre_eV": -2.94, "lower_mark_eV": -7.5, "upper_mark_eV": -0.3}, "Al 3p": {"electrons_per_atom": 2.7, "centre_eV": -3.21, "lower_mark_eV": -6.1, "upper_mark_eV": -0.6}}, "states_at_the_fermi_level_per_eV_per_atom": 0.42, "mean_states_per_eV_per_atom_in_ranges_from_the_fermi_level": {"−1.5 to 0 eV": 0.32, "−0.3 to 0 eV": 0.36, "0 to 0.3 eV": 0.45, "0 to 1.5 eV": 0.54}, "shares_at_the_fermi_level_percent": {"In 5p": 35, "Ba 5d": 28, "Al 3p": 8, "Au 5d": 5, "In 5s": 3, "the rest": 21}, "states_at_the_fermi_level_per_eV_per_atom_of_its_element": {"Ba 5d": 0.52, "Au 5d": 0.049, "In 5s": 0.059, "In 5p": 0.67, "Al 3p": 0.29}}, "ground_state": {"method": "r²SCAN", "program": "our DFT code", "energy_above_hull_meV_per_atom": 125, "magnetic_order": "none"}, "notes_on_the_results": {"notes": ["Within 1.5 eV of the Fermi level the density of states, per eV and atom and averaged over about 0.1 eV, is highest (0.65) at +1.35 eV. Within 1.5 eV of the Fermi level it is lowest (0.23) at −1.35 eV."]}, "run_times": {"this_property": ["Our DFT code, r²SCAN single point with density of states, 2 runs (9 atoms, 7×7×7 k-mesh, 13×13×13 k-mesh for the density of states): 15 to 35 s each on 16 vCPUs.", "Of these, the runs added for the analysis of the shells (methods run: r²SCAN) used 4.0 vCPU-minutes.", "Of these, the runs added for the analysis of the Fermi level (methods run: r²SCAN) used 9.3 vCPU-minutes.", "A calculation may also rest on runs that weren't added for it."]}}